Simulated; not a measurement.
{"series": "A molecule parts over two of the surface's atoms (the proton's relay: none; the surface: hydroxylated bixbyite Y₂O₃(111), with 3.1 bridging OH per nm²; the atoms to which its halves are drawn: Y and OH)", "what_changes": "the etchant", "about": "These values are gathered from the members' own records, and the series may have further members that aren't given here. A pair of members is compared in the methods that have both. The methods disagree on it if two put it in opposite orders, each by more than any stated margin, and it's otherwise too close to tell if one is within that margin. Signs are counted likewise. A percentage is null where the mean size is within the margin. Agreement between methods doesn't show that they're right.", "quantities": [{"quantity": "the adsorption energy, in eV", "methods_and_checks": ["Plane-wave PAW DFT on slabs in VASP 6.6.1, with no zero-point terms. A learned potential proposed the structures, r²SCAN+rVV10 converged them, and any other method is a single point on those. This sort of step hasn't been checked against measurements. Where 17 saddles from the same search were set against experiments, mostly for small molecules on silicon and metals, r²SCAN+rVV10's energy from the gas was off by 0.38 eV on average (70% of their mean size), and too low in 16. These checks, and any counts of repeated searches, are from calculations in our DFT code, another code. The quickest 26 of 28 steps that were searched afresh in both codes had the same sort of outcome, though in one a search found only a part of the path. Their r²SCAN+rVV10 barriers and other energies differed by a mean 0.018 eV (under 2%), and by at most 0.05 eV but for two reaction energies (0.13 and 0.28 eV), whose searches probably found different products. The other 2 weren't compared. RPBE has no dispersion term, so can put a state that dispersion binds, as it does a large adsorbed molecule, far too high. The methods' agreement is therefore also counted without it."], "members": [{"member": "HF", "note": "Its own record lists a doubt. Its path starts with one bond already parted, for which no saddle was located. Its path starts after some of the surface's atoms have changed their bonds, whose barrier wasn't calculated.", "r²SCAN+rVV10": -0.82, "HSE06-D3(BJ)": -0.78, "rev-vdW-DF2": -0.72, "RPBE": -0.37}, {"member": "HI", "note": "Its own record lists a doubt.", "r²SCAN+rVV10": -0.22, "HSE06-D3(BJ)": -0.3, "rev-vdW-DF2": -0.19, "RPBE": 0.13}], "agreement": {"margin": 0.03, "all methods but RPBE": {"on_each_member's_sign": {"agree": 2, "disagree": 0}, "on_each_pair's_order": {"agree": 1, "disagree": 0}}, "all methods": {"on_each_member's_sign": {"agree": 1, "disagree": 1}, "on_each_pair's_order": {"agree": 1, "disagree": 0}}, "HSE06-D3(BJ) against r²SCAN+rVV10": {"on_each_member's_sign": {"agree": 2, "disagree": 0}, "on_each_pair's_order": {"agree": 1, "disagree": 0}, "mean_difference": -0.02, "mean_absolute_difference_as_percent_of_the_mean_size": 11.5, "mean_absolute_difference_in_changes_between_members_as_percent_of_their_mean_size": 20.0}, "rev-vdW-DF2 against r²SCAN+rVV10": {"on_each_member's_sign": {"agree": 2, "disagree": 0}, "on_each_pair's_order": {"agree": 1, "disagree": 0}, "mean_difference": 0.065, "mean_absolute_difference_as_percent_of_the_mean_size": 12.5, "mean_absolute_difference_in_changes_between_members_as_percent_of_their_mean_size": 11.7}, "RPBE against r²SCAN+rVV10": {"on_each_member's_sign": {"agree": 1, "disagree": 1}, "on_each_pair's_order": {"agree": 1, "disagree": 0}, "mean_difference": 0.4, "mean_absolute_difference_as_percent_of_the_mean_size": 76.9, "mean_absolute_difference_in_changes_between_members_as_percent_of_their_mean_size": 16.7}}}, {"quantity": "the reaction energy, in eV", "methods_and_checks": ["Plane-wave PAW DFT on slabs in VASP 6.6.1, with no zero-point terms. A learned potential proposed the structures, r²SCAN+rVV10 converged them, and any other method is a single point on those. This sort of step hasn't been checked against measurements. Where 17 saddles from the same search were set against experiments, mostly for small molecules on silicon and metals, r²SCAN+rVV10's energy from the gas was off by 0.38 eV on average (70% of their mean size), and too low in 16. These checks, and any counts of repeated searches, are from calculations in our DFT code, another code. The quickest 26 of 28 steps that were searched afresh in both codes had the same sort of outcome, though in one a search found only a part of the path. Their r²SCAN+rVV10 barriers and other energies differed by a mean 0.018 eV (under 2%), and by at most 0.05 eV but for two reaction energies (0.13 and 0.28 eV), whose searches probably found different products. The other 2 weren't compared. RPBE has no dispersion term, so can put a state that dispersion binds, as it does a large adsorbed molecule, far too high. The methods' agreement is therefore also counted without it."], "members": [{"member": "HF", "note": "Its own record lists a doubt. Its path starts after some of the surface's atoms have changed their bonds, whose barrier wasn't calculated.", "r²SCAN+rVV10": -0.64, "HSE06-D3(BJ)": -0.61, "rev-vdW-DF2": -0.61, "RPBE": -0.7}, {"member": "HI", "note": "Its own record lists a doubt. It's to the lowest product found, which is at another bond or site than the path. The path's own is -0.65 eV in r²SCAN+rVV10.", "r²SCAN+rVV10": -1.25, "HSE06-D3(BJ)": -1.56, "rev-vdW-DF2": -1.12, "RPBE": -0.97}], "agreement": {"margin": 0.03, "all methods but RPBE": {"on_each_member's_sign": {"agree": 2, "disagree": 0}, "on_each_pair's_order": {"agree": 1, "disagree": 0}}, "all methods": {"on_each_member's_sign": {"agree": 2, "disagree": 0}, "on_each_pair's_order": {"agree": 1, "disagree": 0}}, "HSE06-D3(BJ) against r²SCAN+rVV10": {"on_each_member's_sign": {"agree": 2, "disagree": 0}, "on_each_pair's_order": {"agree": 1, "disagree": 0}, "mean_difference": -0.14, "mean_absolute_difference_as_percent_of_the_mean_size": 18.0, "mean_absolute_difference_in_changes_between_members_as_percent_of_their_mean_size": 55.7}, "rev-vdW-DF2 against r²SCAN+rVV10": {"on_each_member's_sign": {"agree": 2, "disagree": 0}, "on_each_pair's_order": {"agree": 1, "disagree": 0}, "mean_difference": 0.08, "mean_absolute_difference_as_percent_of_the_mean_size": 8.5, "mean_absolute_difference_in_changes_between_members_as_percent_of_their_mean_size": 16.4}, "RPBE against r²SCAN+rVV10": {"on_each_member's_sign": {"agree": 2, "disagree": 0}, "on_each_pair's_order": {"agree": 1, "disagree": 0}, "mean_difference": 0.11, "mean_absolute_difference_as_percent_of_the_mean_size": 18.0, "mean_absolute_difference_in_changes_between_members_as_percent_of_their_mean_size": 55.7}}}]}